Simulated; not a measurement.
{"formula": "C4H18B10N2", "space_group": "C2/c", "property": "effective masses", "method": {"name": "r²SCAN+rVV10 without spin–orbit coupling or phonons, as the bare bands' conductivity masses, averaged over each edge's carriers at 300 K", "program": "The DFT code and BoltzTraP2 26.3.1"}, "notes": ["A carrier's mass is the harmonic mean over directions.", "The distance to the next band is the least at one k-point, among the states within 0.1 eV of the edge.", "Values are capped at 50 mₑ. A heavier mass is only rough, and the interpolation's noise can make it far too light.", "Coordinates of k are in the reciprocal axes of the conventional cell.", "The remaining notes are on the crystal's structure and ground state.", "In a crystal of molecules, the gap in r²SCAN+rVV10 was typically 35 to 45% narrower than by G₀W₀ in our tests."], "caution": "Some of these results are doubtful; see the notes after them.", "structure": {"cell": {"a": 15.005, "b": 10.859, "c": 7.677, "beta": 112.27}, "sites": [["C", "8f", 0.2041, 0.097, 0.3178], ["C", "8f", 0.2271, 0.4194, 0.4943], ["H", "8f", 0.0511, 0.0385, 0.8922], ["H", "8f", 0.0595, 0.2192, 0.4282], ["H", "8f", 0.0785, 0.4409, 0.6775], ["H", "8f", 0.0819, 0.1285, 0.6761], ["H", "8f", 0.1171, 0.3464, 0.073], ["H", "8f", 0.1606, 0.3705, 0.4781], ["H", "8f", 0.2068, 0.219, 0.8308], ["H", "8f", 0.2102, 0.4828, 0.9676], ["H", "8f", 0.2435, 0.1161, 0.6061], ["B", "8f", 0.0336, 0.2155, 0.5572], ["B", "8f", 0.0485, 0.3447, 0.7067], ["B", "8f", 0.0674, 0.2929, 0.9346], ["B", "8f", 0.0799, 0.1344, 0.9698], ["B", "8f", 0.123, 0.215, 0.8024], ["N", "8f", 0.1499, 0.1116, 0.1665]], "relaxed_in": "r²SCAN+rVV10", "starting_structure": "a measured one from the Crystallography Open Database"}, "values": {"electron_mass_mₑ": 12, "electron_masses_by_direction_mₑ": {"at 5° from c": 4.5, "at 5° from the normal to the bc plane": "over 50", "along b": "over 50"}, "electron_density_of_states_mass_mₑ": 11, "effective_density_of_conduction_states_at_300_K_per_cm3": 9.3e+20, "conduction_bottom_at": "zone-boundary point k = (1, 0, 0)", "distance_to_the_next_conduction_band_eV": 0.01, "hole_mass_mₑ": 3.3, "hole_masses_by_direction_mₑ": {"at 12° from the normal to the bc plane": 1.7, "along b": 5.3, "at 12° from c": 8.0}, "hole_density_of_states_mass_mₑ": 5.1, "effective_density_of_valence_states_at_300_K_per_cm3": 2.9e+20, "valence_top_at": "near k = (0.27, 0, −0.26)", "distance_to_the_next_valence_band_eV": 0.12}, "ground_state": {"method": "r²SCAN+rVV10", "program": "dft", "energy_above_hull_meV_per_atom": 253, "magnetic_order": "none"}, "notes_on_the_results": {"notes": ["Electrons, whose edge lies at the zone-boundary point k = (1, 0, 0): 4.53 mₑ at 5° from c, 58 at 5° from the normal to the bc plane and 110 along b, with a harmonic mean of 12.2. Their density-of-states mass, with all bands and valleys, is 11.2 mₑ. At the edge's own wavevector, the next band lies 0.37 eV higher. Among the states within 0.1 eV of the edge, that vertical distance falls to about 0.01 eV.", "HSE06 puts the valence top at Γ, so the holes' masses may differ from these."], "on_the_method": {"known_error": "We have no test on crystals of molecules or on bands as narrow as its electrons' and holes', whose masses depend strongly on the functional, and whose real carriers often hop as small polarons."}}, "run_times": {"this_property": ["r²SCAN+rVV10 single point with band energies, 7 runs (68 atoms, 24 k-points): from 8 s (bands at 33 k-points) to 40 s (bands at 320 k-points) on 16 vCPUs (AMD EPYC), summing to 2.6 min.", "BoltzTraP2, band interpolation and Boltzmann transport (68 atoms, 7 bands, 447 irreducible k-points): 13 s on 4 vCPUs (Intel Xeon).", "Together these used 42 vCPU-minutes."]}}